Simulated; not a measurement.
{"conductor": "RuAl (CsCl type)", "boundary": "Σ11 (332)[1-10] symmetric tilt boundary", "disorientation_deg": 50.5, "series": ["The resistance of grain boundaries in RuAl (CsCl type): symmetric tilt about [1-10]", "The resistance of grain boundaries in RuAl (CsCl type): the misorientation of the (113) twin, on other planes through [1-10]", "The resistance of the Σ11 (332)[1-10] symmetric tilt boundary in cubic conductors"], "method": "Landauer transmission at zero bias between two semi-infinite perfect crystals, from plane-wave PAW DFT in our DFT code, in r²SCAN, PBEsol and LAK (the meta-GGA of Lebeda, Aschebrock and Kümmel), all on one structure. The junction's potential comes from a slab of 156 atoms, with about 15 Å or more of each crystal, k-points that span 38 Å or more, a Gaussian smearing of 0.1 eV and no search for lower electronic states. The program then solved that slab again with Fermi–Dirac occupations at 300 K, on k-points that it chose for an error of 1% in the resistance (99 inequivalent ones in r²SCAN, where the table of runs counts the first run's). Each crystal's potential comes from a bulk run of its own. The plane waves fade out smoothly around 450 eV in r²SCAN, 360 eV in PBEsol and 570 eV in LAK. The conductance per area, G, is averaged over the electrons' energies at 300 K, with the atoms at rest, and is summed over 246 inequivalent k-points in r²SCAN, which the program refined. With G₁ and G₂ the perfect crystals' ballistic conductances, the specific resistance is 1/G − (1/G₁ + 1/G₂)/2, a formula that takes the arriving electrons' directions to be randomised. 1 fΩ m² is 10⁻¹⁵ Ω m².", "structure_found_by": "The clean boundary is flat, ordered and at 0 K. 286 trials on interatomic potentials, ranked by the learned potential PET-MAD, proposed its forms, at the crystal's own composition. r²SCAN relaxed the best in a periodic bicrystal, whose boundaries are about 12 Å apart, and this is the lowest that ended soundly, or the simplest that ties with it. It was then set between two perfect crystals at r²SCAN's lattice, which were held at the offset of that bicrystal's grains, and r²SCAN relaxed the 19 Å between them again, in a slab with about 7 Å or more of each.", "tests": "On 15 ordered grain boundaries in 11 conductors, 25 Å of each crystal in the slab changed the resistance by at most 0.5%. Relaxing a region about 10 Å thicker around each of those boundaries changed its resistance by at most 2%. As a second code, SIESTA with TBtrans repeated 200 of our smaller ordered boundaries in PBEsol, on the same structures and by the same formula. Of those, 95 had a guest, and 183 were drawn at random. It gave no result on 2 more. Our DFT code's whole resistance differed from SIESTA's by a median 1.3%, and by at most 20%.", "lab_check": "We found no usable measurement of the resistance of a boundary or fault in such a compound. On elemental metals' clean boundaries this method missed its lab check, as in earlier studies, since real polycrystals resisted up to several times as much.", "results": {"r²SCAN": {"specific_resistance_fOhm_m2": 1.3, "conductance_per_fOhm_m2": 0.4933, "perfect_crystal's_ballistic_conductance_per_fOhm_m2": 1.38, "percent_of_channels_reflected": 64.3, "program's_estimate_of_the_k_sum's_error_in_the_conductance_percent": 0.7}, "PBEsol": {"specific_resistance_fOhm_m2": 1.21, "conductance_per_fOhm_m2": 0.5175, "perfect_crystal's_ballistic_conductance_per_fOhm_m2": 1.38, "percent_of_channels_reflected": 62.5, "program's_estimate_of_the_k_sum's_error_in_the_conductance_percent": 0.7}, "LAK": {"specific_resistance_fOhm_m2": 1.4, "conductance_per_fOhm_m2": 0.4705, "perfect_crystal's_ballistic_conductance_per_fOhm_m2": 1.39, "percent_of_channels_reflected": 66.0, "program's_estimate_of_the_k_sum's_error_in_the_conductance_percent": 0.7}}, "range_across_methods_as_percent_of_their_mean": 15.0, "resistivity_that_one_such_boundary_across_a_line_every_10_nm_would_add_uOhm_cm": {"r²SCAN": 13.0, "PBEsol": 12.1, "LAK": 14.0}, "copper_calculated_likewise": {"boundary": "Σ5 (210)[001] symmetric tilt boundary", "specific_resistance_fOhm_m2": {"r²SCAN": 0.142, "PBEsol": 0.14, "LAK": 0.146}, "this_boundary's_over_that": {"r²SCAN": 9.2, "PBEsol": 8.6, "LAK": 9.6}}, "the_boundary": {"about": "In r²SCAN, for the clean boundary in the periodic bicrystal. A bond joins unlike atoms within 3.23 Å. An atom is disturbed if its neighbours lie, as a root mean square, over a tenth of the shortest bond from their places in either grain.", "lattice_constants_A": [2.983, 2.983, 2.983], "energy_J_m2": 1.293, "excess_volume_A3_per_A2": 0.24, "repeat's_area_A2": 41.7, "the_boundary's_plane_is": "a mirror", "disturbed_atoms_per_nm2": 33.5, "net_bonds_missing_per_nm2": 9.6, "shortest_distances_A": {"bicrystal": {"Al–Al": 2.51, "Al–Ru": 2.4, "Ru–Ru": 2.48}, "bulk": {"Al–Al": 2.98, "Al–Ru": 2.58, "Ru–Ru": 2.98}}}, "its_electrons": {"method": "r²SCAN", "percent_reflected_at_0.15_eV_below_the_Fermi_level_at_it_and_0.15_eV_above": [62, 64, 65]}, "structure": {"repeat_in_the_plane_A": [[4.2186, 0.0, 0.0], [0.0, 9.8936, 0.0]], "lower_crystal": {"fills_the_heights_below_A": 2.667, "vectors_A": [[4.2186, 0.0, 0.0], [0.0, 9.8936, 0.0], [-2.1093, 3.5977, 0.636]], "atoms_A": [["Ru", 2.109, 0.45, 3.621], ["Al", 2.109, 0.0, 6.165]]}, "atoms_between_A": [["Al", 0.0, 1.802, 2.998], ["Ru", 0.0, 6.753, 2.989], ["Al", 2.109, 5.4, 3.602], ["Ru", 2.109, 0.449, 3.611], ["Al", 0.0, 9.006, 4.278], ["Ru", 0.0, 4.054, 4.27], ["Al", 2.109, 2.687, 4.891], ["Ru", 2.109, 7.649, 4.881], ["Al", 0.0, 6.315, 5.546], ["Ru", 0.0, 1.363, 5.548], ["Al", 2.109, 0.008, 6.143], ["Ru", 2.109, 4.947, 6.126], ["Ru", 0.0, 8.565, 6.832], ["Al", 0.0, 3.611, 6.858], ["Al", 2.109, 7.181, 7.409], ["Ru", 2.109, 2.248, 7.43], ["Ru", 0.0, 5.878, 8.096], ["Al", 0.0, 0.927, 8.14], ["Al", 2.109, 4.513, 8.594], ["Ru", 2.109, 9.414, 8.676], ["Al", 0.0, 8.126, 9.42], ["Ru", 0.0, 3.182, 9.491], ["Al", 2.109, 1.694, 9.855], ["Ru", 2.109, 6.707, 9.992], ["Al", 0.0, 5.462, 10.636], ["Ru", 0.0, 0.471, 10.878], ["Al", 2.109, 8.917, 11.07], ["Ru", 2.109, 3.906, 11.092], ["Al", 2.109, 6.165, 12.329], ["Al", 0.0, 2.809, 12.329], ["Ru", 2.109, 1.376, 12.329], ["Ru", 0.0, 7.706, 12.329], ["Ru", 2.109, 3.906, 13.566], ["Al", 2.109, 8.917, 13.588], ["Ru", 0.0, 0.471, 13.78], ["Al", 0.0, 5.462, 14.022], ["Ru", 2.109, 6.707, 14.666], ["Al", 2.109, 1.694, 14.803], ["Ru", 0.0, 3.182, 15.168], ["Al", 0.0, 8.126, 15.238], ["Ru", 2.109, 9.414, 15.982], ["Al", 2.109, 4.513, 16.064], ["Al", 0.0, 0.927, 16.518], ["Ru", 0.0, 5.878, 16.562], ["Ru", 2.109, 2.248, 17.228], ["Al", 2.109, 7.181, 17.25], ["Al", 0.0, 3.611, 17.801], ["Ru", 0.0, 8.565, 17.827], ["Al", 2.109, 0.008, 18.516], ["Ru", 2.109, 4.947, 18.533], ["Al", 0.0, 6.315, 19.112], ["Ru", 0.0, 1.363, 19.11], ["Al", 2.109, 2.687, 19.768], ["Ru", 2.109, 7.649, 19.778], ["Al", 0.0, 9.006, 20.381], ["Ru", 0.0, 4.054, 20.389], ["Al", 2.109, 5.4, 21.057], ["Ru", 2.109, 0.449, 21.047], ["Al", 0.0, 1.802, 21.661], ["Ru", 0.0, 6.753, 21.67]], "upper_crystal": {"fills_the_heights_above_A": 21.992, "vectors_A": [[-4.2186, 0.0, 0.0], [0.0, -9.8936, 0.0], [2.1093, -3.5977, 0.636]], "atoms_A": [["Ru", 2.109, -0.45, 15.95], ["Al", 2.109, 0.0, 18.494]]}}, "run_times": ["r²SCAN relaxation between two leads, in our DFT code (104 atoms): 14 s on one H200.", "r²SCAN transmission in our DFT code (156 atoms): 206 s on one H200.", "PBEsol transmission in our DFT code (156 atoms): 156 s on one H100.", "LAK transmission in our DFT code (156 atoms): 297 s on one H200."]}